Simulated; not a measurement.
{"title": "GeCl₄ leaving (*Ge)GeCl₃, with a neighbour's Cl, on Ge(100)-(2×1), with one Cl on each dimer atom (after 2 HCl)", "sort": "elimination of a saturated product", "process": "chemical etching, by neutral molecules or atoms in a vacuum, with no ions, light or solvent", "equation": "(*Ge)GeCl₃ + *Ge–Cl → *Ge–*Ge + GeCl₄(g), where the two that stay were already bonded before the step", "notation": "A star marks an atom that is bound to the rest of the solid, a dot a dangling bond, and (g) one molecule or atom in the gas.", "surface": "Ge(100)-(2×1), with one Cl on each dimer atom. The surface had already been through (*Ge)₂(*GeCl)GeCl + HCl(g) → (*Ge)₂GeCl₂ + *GeHCl. Then came (*Ge)₂GeCl₂ + HCl(g) → (*Ge)GeCl₃ + *GeH. Each earlier step gave the lowest such product that a search found, whatever its barrier.", "series": [{"series": "A surface atom takes a neighbour's end group (the atom's end groups: Cl₃; the atom's bonds to the solid: 1; the earlier steps: 2 × HCl; the group that moves: Cl)", "what_changes": "the surface and its site", "here": "Ge(100)-(2×1), with one Cl on each dimer atom; site 1; (*Ge)GeCl₃"}, {"series": "A surface atom takes a neighbour's end group (the surface: Ge(100)-(2×1), with one X on each dimer atom; the site: 1; the atom's end groups: X₃; the atom's bonds to the solid: 1; the earlier steps: 2 × HX; the group that moves: X)", "what_changes": "the halogen X", "here": "Cl"}], "method": {"slab": "The slab was cut from the bulk crystal, with 7 atomic layers and an H-capped back. The lowest 2 layers and their H are held. For this record DFT relaxed all but the 32 held atoms of the slab's 84 (Ge₅₆H₁₈Cl₁₀), in a periodic cell of 11.31 by 11.31 Å at 90° (1.28 nm²) that is 27.5 Å high.", "dft": "Plane-wave PAW DFT, with a cutoff of 510 eV (around which the plane waves fade out), a 2×2 mesh of k-points shifted from Γ by 0.5 and 0.5 of a step, Gaussian smearing of 0.01 eV and a dipole correction. Each gas is one molecule in a box, at the same cutoff. Structures were converged on r²SCAN+rVV10's own forces, to 0.03 eV/Å unless a doubt says otherwise, by our optimiser, in which a learned potential only chooses the next point. Each energy is then a single point with a search for lower electronic states, magnetic ones included. The values in HSE06-D3(BJ), rev-vdW-DF2 and RPBE are such single points on r²SCAN+rVV10's structures, and not those methods' own minima or saddles. RPBE has no dispersion term, so can put a state that dispersion binds, as it does a large adsorbed molecule, far too high.", "search": "Paths were searched with the potential PET-MAD (PET-MAD-S 1.6, learned from r²SCAN without spin), with D3(BJ) added. From 1 choice of reacting atoms it relaxed 96 poses with the bonds half made, tried to climb from 2 of them to saddles, and drove the bonds from 26 other starts, and found 1 path. 2 of the lowest paths were then tried in DFT. The record gives the lowest, preferring those without side reactions. Each saddle has a negative curvature in DFT, and was followed down on both sides. A lower path, or another reaction altogether, may exist. Beside those counts, a second search from 22 new starts, with another learned potential, offered DFT one further path. The path that is given came from it. The lowest product was also sought by a second search, from new starts.", "clusters": "A value “on a cluster” is the slab's in HSE06-D3(BJ), plus the named method's less HSE06-D3(BJ)'s on H12Cl4Ge8, which is cut from each structure around the reacting atoms, with H on its 12 cut bonds. A gas is its own cluster. Those runs are the DFT code's, all-electron and scalar-relativistic, with the functionals in x2c-TZVPPall with added diffuse functions, and with no counterpoise correction. Whatever the cluster leaves out, such as most of a molecule's binding by dispersion, stays the hybrid's. As a test of the cut, the change from r²SCAN+rVV10 to HSE06-D3(BJ) in the barrier differs by 0.02 eV between cluster and slab, or 2% of that value.", "zero_point_terms": "They are harmonic, from the vibrations of 11 atoms at and around the reacting bonds, with all the others held."}, "known_errors": ["Against seven measured activation energies of eliminations from silanes, halodisilanes and germanes in the gas, r²SCAN+rVV10 with zero-point terms was off by 0.18 eV on average (8%), and missed our mark on the changes between like reactions (0.28 eV off, or about 100% of their mean size). On those molecules ωB97M-V (7%) and CCSD(T) (5%) met our marks. Taking SiF₂, SiCl₂, GeCl₂ or GeBr₂ out of a whole dimer on a perfect (100) terrace needed about twice the energy that their measured desorption temperatures imply (2.1 eV or 93% more, for an assumed prefactor of 10¹⁴ per second), which missed our mark, so a real face probably loses them by another route.", "In a random 44 steps with a whole barrier, a harder search from another seed moved that by a mean 0.04 eV (3%), and lowered no highest saddle by over 0.05 eV, but in two it found only a barrier 0.3 or 0.5 eV (5 or 48%) higher. Of eight with a partial or stray path, it lowered one by 1.05 eV (75% of those barriers' mean). Of 11 with no barrier, it gave a saddle in one. ", "Energies are electronic ones, extrapolated to no smearing, with no zero-point, thermal or entropy terms and no spin–orbit coupling. They hold for this slab and coverage, and the slab's size wasn't varied for this case.", "A surface that earlier steps prepared may not be in its lowest form. ", "The earlier steps leave the group in a pit, where its neighbours' new atoms can press on it, and its leaving relieves that strain. "], "doubts": ["Some of these results are doubtful; see the notes after them."], "reacting_bonds": {"mechanism_searched": "The reacting Ge atom takes Cl from a nearby atom, and leaves. The two atoms that lose a bond are free to join.", "site_and_mechanism": "from a nearby atom", "bonds_to_form": ["Ge49–Cl80"], "bonds_to_break": ["Ge56–Cl80", "Ge49–Ge41"], "pairs_that_the_search_drew_together": ["Ge56–Ge41"]}, "outcome": "One saddle was found on the path.", "values": [{"quantity": "barrier", "definition": "The energy of the saddle less that of the surface before the step.", "eV": {"r²SCAN+rVV10": 1.33, "HSE06-D3(BJ)": 1.44, "rev-vdW-DF2": 0.97, "RPBE": 0.38, "ωB97M-V on a cluster": 1.67}, "agreement": "The slab's 3 methods with dispersion span 0.47 eV, or 35% of r²SCAN+rVV10's value.", "zero_point_term_to_add_eV": {"r²SCAN+rVV10": -0.03}}, {"quantity": "reverse barrier", "definition": "The energy of the saddle less that of the path's end.", "eV": {"r²SCAN+rVV10": 0.5, "HSE06-D3(BJ)": 0.57, "rev-vdW-DF2": 0.41, "RPBE": 0.68, "ωB97M-V on a cluster": 0.86}, "agreement": "The slab's 3 methods with dispersion span 0.16 eV, or 32% of r²SCAN+rVV10's value.", "zero_point_term_to_add_eV": {"r²SCAN+rVV10": -0.01}}, {"quantity": "reaction energy", "definition": "The energy of the products apart less that of the surface before the step. It's negative where the step releases energy. The surface after is the lowest of 2 relaxed forms.", "eV": {"r²SCAN+rVV10": 1.12, "HSE06-D3(BJ)": 1.35, "rev-vdW-DF2": 0.74, "RPBE": -0.95, "ωB97M-V on a cluster": 1.27}, "agreement": "The slab's 3 methods with dispersion agree on the sign, and span 0.61 eV, or 54% of r²SCAN+rVV10's value. RPBE, without dispersion, has the opposite sign to r²SCAN+rVV10.", "zero_point_term_to_add_eV": {"r²SCAN+rVV10": -0.04}}, {"quantity": "reaction energy before anything leaves", "definition": "The energy of the path's end less that of the surface before the step.", "eV": {"r²SCAN+rVV10": 0.84, "HSE06-D3(BJ)": 0.87, "rev-vdW-DF2": 0.56, "RPBE": -0.3, "ωB97M-V on a cluster": 0.82}, "agreement": "The slab's 3 methods with dispersion agree on the sign, and span 0.31 eV, or 37% of r²SCAN+rVV10's value. RPBE, without dispersion, has the opposite sign to r²SCAN+rVV10.", "zero_point_term_to_add_eV": {"r²SCAN+rVV10": -0.02}}, {"quantity": "desorption energy of what leaves", "definition": "The energy of the products apart less that of the path's end. It includes the surface's relaxation afterwards, and no barrier to it was searched for.", "eV": {"r²SCAN+rVV10": 0.28, "HSE06-D3(BJ)": 0.49, "rev-vdW-DF2": 0.17, "RPBE": -0.65, "ωB97M-V on a cluster": 0.45}, "agreement": "The slab's 3 methods with dispersion agree on the sign, and span 0.32 eV, or 114% of r²SCAN+rVV10's value. RPBE, without dispersion, has the opposite sign to r²SCAN+rVV10.", "zero_point_term_to_add_eV": {"r²SCAN+rVV10": -0.02}}], "rate_constants": {"about": "log₁₀ of rates in s⁻¹ over one saddle at one site, by harmonic transition-state theory. Each takes its method's energies, and r²SCAN+rVV10's quantum vibrations of the atoms that the zero-point terms cover, with those under 50 cm⁻¹ raised to that. The spread is that of the methods with dispersion. It isn't the whole error, since tunnelling, other paths, anharmonic motion and the other atoms' entropy are left out. None is given where a barrier is too low for the theory, or from a molecule that the method binds by under 3kT. They haven't been checked against measurements, and aren't rates of growth or etching.", "tables": [{"of": "From the surface before the step over the saddle.", "rates": [{"celsius": 25, "log10_per_second": {"r²SCAN+rVV10": -8.9, "HSE06-D3(BJ)": -10.7, "rev-vdW-DF2": -2.8, "RPBE": 7.2, "ωB97M-V on a cluster": -14.7}, "spread_in_decades": 11.9}, {"celsius": 250, "log10_per_second": {"r²SCAN+rVV10": 0.7, "HSE06-D3(BJ)": -0.3, "rev-vdW-DF2": 4.2, "RPBE": 9.9, "ωB97M-V on a cluster": -2.6}, "spread_in_decades": 6.8}, {"celsius": 600, "log10_per_second": {"r²SCAN+rVV10": 5.9, "HSE06-D3(BJ)": 5.3, "rev-vdW-DF2": 7.9, "RPBE": 11.4, "ωB97M-V on a cluster": 3.9}, "spread_in_decades": 4.0}]}, {"of": "Backwards from the path's end over the saddle.", "rates": [{"celsius": 25, "log10_per_second": {"r²SCAN+rVV10": 3.9, "HSE06-D3(BJ)": 2.7, "rev-vdW-DF2": 5.4, "RPBE": null, "ωB97M-V on a cluster": -2.2}, "spread_in_decades": 7.6}, {"celsius": 250, "log10_per_second": {"r²SCAN+rVV10": 7.5, "HSE06-D3(BJ)": 6.8, "rev-vdW-DF2": 8.4, "RPBE": null, "ωB97M-V on a cluster": 4.0}, "spread_in_decades": 4.4}, {"celsius": 600, "log10_per_second": {"r²SCAN+rVV10": 9.4, "HSE06-D3(BJ)": 9.0, "rev-vdW-DF2": null, "RPBE": null, "ωB97M-V on a cluster": 7.3}}]}]}, "notes": ["A separate search over sites and conformers found no product of this equation alone that lies more than 0.05 eV below this path's."], "states": {"about": "All of these are r²SCAN+rVV10's, unless a key names another method. An atom's number is its place in the cell, and a bonded neighbour is any atom within about 1.3 times the sum of the covalent radii, which at a saddle can be a mere contact. Energies count from the surface before the step, with any arriving gas far away. An imaginary wavenumber is from DFT's curvature along a direction that the optimiser's model gave, so its size is a lower limit. Bader's charges are left out where their basins were doubtful, and on a slab with covalent bonds between like atoms, where their signs can mislead. Löwdin's are on another scale, and are too positive by the electrons that their orbitals miss, as their mean shows. A slab's gap and edges are those of the whole thin slab at its k-points, surface states and underside included, so they aren't the material's own. Those points omit Γ, so they can overstate even the slab's gap, and serve only to compare states. Where a molecule has no bound empty level, its LUMO is a state of its box. The dipole is the whole cell's, and is positive where its positive end is on top.", "in_order": [{"state": "the surface before the step", "is": "a minimum", "energy_eV": 0.0, "lengths_Å": {"Ge49–Cl80": 3.84, "Ge56–Cl80": 2.15, "Ge49–Ge41": 2.49, "Ge56–Ge41": 2.49}, "bonded_neighbours_Å": {"Ge41": "Ge56 2.49, Ge49 2.49, Ge33 2.49, Ge36 2.51", "Ge49": "Cl81 2.15, Cl73 2.15, Cl83 2.16, Ge41 2.49", "Ge56": "Cl80 2.15, Ge48 2.43, Ge41 2.49, Ge51 2.51", "Cl80": "Ge56 2.15"}, "loewdin_charges_e": {"Ge41": -0.01, "Ge49": 0.74, "Ge56": 0.3, "Cl80": -0.18, "mean of all atoms": 0.03}, "gap_eV": {"r²SCAN+rVV10": 1.43, "HSE06-D3(BJ)": 1.85}, "band_edges_from_the_vacuum_eV": {"r²SCAN+rVV10": {"highest_filled": -6.45, "lowest_empty": -5.02}, "HSE06-D3(BJ)": {"highest_filled": -6.71, "lowest_empty": -4.85}}, "dipole_e_Å": -1.13}, {"state": "the path's start", "is": "a minimum", "energy_eV": 0.0, "lengths_Å": {"Ge49–Cl80": 3.83, "Ge56–Cl80": 2.15, "Ge49–Ge41": 2.49, "Ge56–Ge41": 2.49}}, {"state": "the saddle", "is": "a saddle", "energy_eV": 1.33, "lengths_Å": {"Ge49–Cl80": 2.44, "Ge56–Cl80": 2.32, "Ge49–Ge41": 3.8, "Ge56–Ge41": 2.44}, "angles_deg": {"Ge56–Cl80–Ge49": 109, "Ge41–Ge49–Cl80": 67}, "imaginary_wavenumber_per_cm": 98, "bonded_neighbours_Å": {"Ge41": "Ge56 2.44, Ge36 2.49, Ge33 2.50", "Ge49": "Cl83 2.12, Cl81 2.12, Cl73 2.14, Cl80 2.44", "Ge56": "Cl80 2.32, Ge41 2.44, Ge48 2.44, Ge51 2.53", "Cl80": "Ge56 2.32, Ge49 2.44"}, "loewdin_charges_e": {"Ge41": -0.11, "Ge49": 0.89, "Ge56": 0.21, "Cl80": -0.06, "mean of all atoms": 0.03}, "gap_eV": {"r²SCAN+rVV10": 0.45, "HSE06-D3(BJ)": 0.75}, "dipole_e_Å": -0.79}, {"state": "the path's end", "is": "a minimum", "energy_eV": 0.84, "lengths_Å": {"Ge49–Cl80": 2.16, "Ge56–Cl80": 2.84, "Ge49–Ge41": 4.83, "Ge56–Ge41": 2.42}, "bonded_neighbours_Å": {"Ge41": "Ge56 2.42, Ge33 2.51, Ge36 2.54", "Ge49": "Cl81 2.10, Cl83 2.10, Cl73 2.11, Cl80 2.16", "Ge56": "Ge41 2.42, Ge48 2.43, Ge51 2.52", "Cl80": "Ge49 2.16"}, "loewdin_charges_e": {"Ge41": -0.09, "Ge49": 1.04, "Ge56": 0.19, "Cl80": -0.13, "mean of all atoms": 0.03}, "gap_eV": {"r²SCAN+rVV10": 1.03, "HSE06-D3(BJ)": 1.41}, "dipole_e_Å": -0.59}, {"state": "the surface after the step", "is": "a minimum", "lengths_Å": {"Ge56–Ge41": 2.45}, "bonded_neighbours_Å": {"Ge41": "Ge36 2.43, Ge56 2.45, Ge33 2.46", "Ge56": "Ge41 2.45, Ge48 2.57, Ge51 2.59"}, "loewdin_charges_e": {"Ge41": 0.16, "Ge56": 0.03, "mean of all atoms": 0.03}, "gap_eV": {"r²SCAN+rVV10": 0.93, "HSE06-D3(BJ)": 1.3}, "band_edges_from_the_vacuum_eV": {"r²SCAN+rVV10": {"highest_filled": -6.31, "lowest_empty": -5.39}, "HSE06-D3(BJ)": {"highest_filled": -6.55, "lowest_empty": -5.25}}, "dipole_e_Å": -1.02}, {"state": "the leaving gas", "is": "a molecule of GeCl₄", "lengths_Å": {"Ge49–Cl80": 2.11}, "bonded_neighbours_Å": {"Ge49": "Cl81 2.11, Cl73 2.11, Cl80 2.11, Cl83 2.11", "Cl80": "Ge49 2.11"}, "loewdin_charges_e": {"Ge49": 1.06, "Cl80": -0.19, "mean of all atoms": 0.06}, "homo_lumo_gap_eV": {"r²SCAN+rVV10": 5.29, "HSE06-D3(BJ)": 6.33}}]}, "structures": {"about": "Positions in Å of the reacting groups and the atoms that hold them, with the vacuum along +z. The minima and saddles are r²SCAN+rVV10's. The slab is periodic in its plane, so two bonded atoms may be printed a cell apart.", "the path's start": "Ge33 2.79 5.65 12.77; Ge36 5.69 2.90 12.60; Ge41 4.19 4.13 14.18; Ge48 1.41 1.28 13.96; Ge49 4.64 5.19 16.39; Ge51 5.16 0.46 15.25; Ge56 3.26 2.11 15.29; Cl73 5.58 7.07 16.85; Cl80 2.54 2.14 17.31; Cl81 2.60 5.50 16.98; Cl83 5.51 3.80 17.78", "the saddle": "Ge33 2.88 5.58 12.73; Ge36 5.64 2.92 12.56; Ge41 4.45 4.34 14.24; Ge48 1.42 1.31 14.02; Ge49 4.48 4.48 18.04; Ge51 5.15 0.47 15.22; Ge56 3.41 2.29 15.03; Cl73 5.54 6.27 17.51; Cl80 2.78 2.98 17.16; Cl81 3.27 5.01 19.70; Cl83 5.95 3.03 18.54", "the path's end": "Ge33 2.89 5.56 12.70; Ge36 5.61 2.88 12.56; Ge41 4.57 4.50 14.22; Ge48 1.47 1.36 14.03; Ge49 3.64 3.76 18.91; Ge51 5.16 0.54 15.18; Ge56 3.51 2.41 14.83; Cl73 4.97 5.02 17.85; Cl80 2.52 2.59 17.48; Cl81 2.26 4.90 20.01; Cl83 4.70 2.45 20.17"}, "notes_on_the_results": {"doubts": ["The layer is crowded, with a Cl of the reacting atom 3.16 Å from another atom's, and the energies include that strain or its relief."]}, "run_times": ["search for the lowest product with the learned potential PET-MAD and D3(BJ), 3 runs (82 to 84 atoms): 76 to 189 s each on 16 vCPUs (AMD EPYC, Intel Xeon).", "r²SCAN+rVV10 relaxation, with the learned potential PET-MAD choosing the steps, 9 runs (79 to 84 atoms): 44 to 201 s each on 16 vCPUs (AMD EPYC, Intel Xeon, Intel Xeon 6975P-C).", "r²SCAN+rVV10 single point, with a search for lower electronic states, 13 runs (79 to 84 atoms): 80 to 2,428 s each on 16 vCPUs (AMD EPYC, Intel Xeon).", "r²SCAN+rVV10 relaxation of a molecule in the DFT code, with the learned potential PET-MAD choosing the steps, 3 runs (2 to 5 atoms): 11 to 21 s each on 8 vCPUs (AMD EPYC).", "r²SCAN+rVV10 single point of a molecule in the DFT code, with a search for lower electronic states, 3 runs (2 to 5 atoms): 14 to 18 s each on 8 vCPUs (AMD EPYC).", "relaxations with the learned potential PET-MAD and D3(BJ) (84 atoms): 106 s on 8 vCPUs (Intel Xeon).", "search for the step's paths with the learned potential PET-MAD and D3(BJ) (84 atoms): 5,813 s on 16 vCPUs (AMD EPYC).", "starts for a second search with the learned potential PET-MAD and D3(BJ) (84 atoms): 207 s on 8 vCPUs (AMD EPYC).", "searches for saddles and their ends with a learned potential, and not DFT (84 atoms): 23 s on one shared H100.", "single points on a second search's paths with the learned potential PET-MAD and D3(BJ) (84 atoms): 42 s on 4 vCPUs (AMD EPYC).", "r²SCAN+rVV10 search for saddles and their ends in the DFT code, with the learned potential PET-MAD choosing the steps (84 atoms): 2,913 s on 16 vCPUs (AMD EPYC).", "first guesses at the step's saddles with the learned potential PET-MAD and D3(BJ) (84 atoms): 206 s on 16 vCPUs (AMD EPYC).", "relaxations with a learned potential, and not DFT (79 atoms): 7 s on one shared H100.", "checks of the proposed structures with the learned potential PET-MAD and D3(BJ) (84 atoms): 38 s on 8 vCPUs (AMD EPYC).", "rev-vdW-DF2 single point of a molecule in the DFT code, with a search for lower electronic states (5 atoms): 23 s on 8 vCPUs (Intel Xeon).", "RPBE single point of a molecule in the DFT code, with a search for lower electronic states (5 atoms): 10 s on 8 vCPUs (Intel Xeon).", "HSE06-D3(BJ) single point of a molecule in the DFT code, with a search for lower electronic states (5 atoms): 23 s on 8 vCPUs (Intel Xeon).", "rev-vdW-DF2 single point, with a search for lower electronic states (84 atoms): 101 s on 16 vCPUs (AMD EPYC).", "RPBE single point, with a search for lower electronic states (84 atoms): 62 s on 16 vCPUs (AMD EPYC).", "HSE06-D3(BJ) single point, with a search for lower electronic states (84 atoms): 23 s on one H200.", "rev-vdW-DF2 single points on 3 structures in the DFT code, with a search for lower electronic states (84 atoms): 343 s on 16 vCPUs (AMD EPYC).", "RPBE single points on 3 structures in the DFT code, with a search for lower electronic states (84 atoms): 1,260 s on 16 vCPUs (Intel Xeon).", "HSE06-D3(BJ) single points on 3 structures in the DFT code, with a search for lower electronic states (84 atoms): 5,201 s on 16 vCPUs (Intel Xeon).", "r²SCAN+rVV10 force constants by finite differences in the DFT code, 4 runs (79 to 84 atoms): 442 to 1,730 s each on 16 vCPUs (AMD EPYC, Intel Xeon).", "r²SCAN+rVV10 force constants by finite differences in the DFT code (5 atoms): 118 s on 8 vCPUs (Intel Xeon).", "single points of a molecule or a capped cluster in HSE06-D3(BJ), ωB97M-V, r²SCAN+rVV10, in a triple-zeta basis, in the DFT code, 3 runs (24 atoms): 31 to 47 s each on 16 vCPUs (AMD EPYC, Intel Xeon).", "single points of a molecule or a capped cluster in HSE06-D3(BJ), ωB97M-V, r²SCAN+rVV10, in a triple-zeta basis, in the DFT code, 2 runs (5 to 19 atoms): 8 to 36 s each on 8 vCPUs (AMD EPYC)."]}